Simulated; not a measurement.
{"material": "amorphous Al₀.₉Y₀.₁O₁.₅ on 4H-SiC", "family": "amorphous insulators on GaN and silicon carbide", "design": {"channel": "4H-SiC", "host": "Al", "guest": "Y", "share": 0.1, "nitrogen": 0}, "what": "one cell of amorphous Al₀.₉Y₀.₁O₁.₅", "formula": "Al43Y5O72", "method": "Quenched from the melt with the learned potential PET-MAD, which also gave the vibrations, and relaxed with its cell in r²SCAN (our DFT code). The gap with vibrations is from one snapshot, so its difference from the gap at rest is noisy. A gap is at Γ. It passes over one filled level for every 20 anions, and up to as many empty ones that are spread over fewer than ten atoms. Our DFT code is version 0.2.0, and VASP is version 6.6.1, in our patched build r10. PET-MAD gives forces in two ways, as the gradient of its energy and by a quicker direct prediction, which needn't agree with it. This cell was quenched with the gradient, and the glasses in the method's own check against measurements with the direct forces. The optical permittivity is from r²SCAN in VASP.", "check_against_measurements": {"summary": "Barriers for holes were compared with 18 photoemission values from three groups, mostly of simple oxides on GaN. A change of insulator within one group's values was 0.63 eV off, against 1.03 eV for predicting no change, but among the metal oxides alone it was hardly better than predicting no change. Barriers for electrons failed the same check (1.6 eV off, no better than no change), and oxynitrides, the interface's own dipole and the other properties are unchecked.", "properties": {"barrier for holes": {"bar": "missed, with an error in a change of 0.63 eV, where 0.5 was allowed and predicting no change gives 1.03", "least_change_taken_as_resolved": "0.65 eV"}}, "failed": {"barrier for electrons": "an error in a change of 1.63 eV, against a bar of 0.50 and 1.60 for predicting no change"}}, "known_limit": "Against 12 measured cases on GaN and SiC, ten of this method's conduction edges were within about 0.8 eV, as often high as low. MgO's was about 3 eV too low, and that of an oxide of Al and Ti 1.5 eV too high. So a change in the barrier for electrons between insulators was no better than predicting none.", "caveats": ["By our own rule, a cell is partly crystallised if its cations' strongest Bragg peak is over half a perfect crystal's. Glassy ones have 0.15 to 0.4 of it, and some lie between.", "The hybrid's gaps of these glasses can miss those of real films by about 2 eV either way. Silica's is 9.9 eV against a measured 8.9 (Afanas'ev and Stesmans, 2000), and MgO's barriers on GaN are 2.3 eV for holes and 0.1 for electrons, against a measured 1.2 and 2.8 (Supardan and colleagues, 2019)."], "quench_ps": 14.1, "partly_crystallised": false, "density_g_cm3": 3.221, "optical_permittivity_zz": 2.792, "gap_ev": {"r2scan": 4.228, "hse06": 5.281, "dielectric_dependent_pbe0": 7.08, "dielectric_dependent_pbe0_with_vibrations": 6.919}, "cations": {"Al": {"anions_around": 4.442, "median_bond_angstrom": 1.792}, "Y": {"anions_around": 6.8, "median_bond_angstrom": 2.321}}, "largest_force_left_ev_angstrom": 0.047, "structure_from_learned_potential": {"lattice_angstrom": [[11.255, 0.0, 0.0], [0.0, 11.255, 0.0], [0.0, 0.0, 11.255]], "sites_fractional": [["O", 0.4614, 0.6972, 0.825], ["Al", 0.5015, 0.642, 0.2727], ["O", 0.6161, 0.8573, 0.0059], ["O", 0.4076, 0.1778, 0.1485], ["Al", 0.7443, 0.1704, 0.0527], ["O", 0.3634, 0.2569, 0.9332], ["Al", 0.5249, 0.3853, 0.5889], ["Y", 0.4138, 0.4272, 0.0682], ["O", 0.8851, 0.1923, 0.1556], ["Al", 0.8186, 0.0249, 0.8097], ["O", 0.8867, 0.7925, 0.3911], ["O", 0.5873, 0.7535, 0.6084], ["O", 0.7965, 0.3981, 0.3198], ["Y", 0.1688, 0.237, 0.9849], ["O", 0.4443, 0.9226, 0.4921], ["O", 0.1725, 0.9576, 0.6752], ["O", 0.985, 0.2996, 0.7438], ["O", 0.3322, 0.5952, 0.0097], ["Al", 0.8427, 0.4679, 0.4596], ["Al", 0.8563, 0.3414, 0.1858], ["O", 0.9303, 0.5541, 0.782], ["O", 0.1345, 0.4968, 0.6842], ["O", 0.7958, 0.0407, 0.969], ["O", 0.5538, 0.3461, 0.2246], ["O", 0.6676, 0.1245, 0.1865], ["Al", 0.2697, 0.133, 0.2207], ["Al", 0.927, 0.5682, 0.0785], ["O", 0.6113, 0.442, 0.4657], ["Al", 0.3763, 0.2005, 0.4745], ["Al", 0.4493, 0.7699, 0.5329], ["O", 0.5461, 0.5244, 0.6596], ["Al", 0.0827, 0.7248, 0.108], ["O", 0.7868, 0.8815, 0.1622], ["Al", 0.6399, 0.44, 0.31], ["Al", 0.5336, 0.196, 0.2384], ["O", 0.8354, 0.8089, 0.6002], ["O", 0.3217, 0.858, 0.8906], ["Al", 0.2732, 0.93, 0.0245], ["O", 0.9605, 0.9943, 0.5369], ["Al", 0.2047, 0.667, 0.6458], ["O", 0.1519, 0.3068, 0.5599], ["O", 0.6386, 0.5794, 0.2501], ["O", 0.7492, 0.3711, 0.8172], ["Al", 0.4581, 0.138, 0.9717], ["O", 0.3085, 0.3531, 0.7218], ["Al", 0.5637, 0.586, 0.805], ["O", 0.7519, 0.3352, 0.0671], ["Al", 0.7135, 0.7891, 0.6926], ["O", 0.5018, 0.1435, 0.3874], ["Al", 0.1239, 0.0352, 0.8043], ["Al", 0.7088, 0.4348, 0.9563], ["O", 0.7081, 0.6614, 0.7885], ["O", 0.0681, 0.8523, 0.2221], ["O", 0.3865, 0.545, 0.229], ["O", 0.2631, 0.1921, 0.3664], ["Al", 0.3189, 0.7019, 0.8959], ["Al", 0.9831, 0.1248, 0.2585], ["O", 0.5033, 0.6673, 0.429], ["O", 0.2687, 0.7425, 0.3114], ["O", 0.1879, 0.1806, 0.785], ["O", 0.1418, 0.4149, 0.3364], ["O", 0.5733, 0.9395, 0.2618], ["Al", 0.5187, 0.8842, 0.1256], ["Al", 0.1336, 0.2792, 0.4094], ["O", 0.802, 0.5553, 0.9899], ["O", 0.1693, 0.0284, 0.9572], ["O", 0.9327, 0.693, 0.1662], ["Al", 0.9058, 0.6902, 0.5118], ["Y", 0.9327, 0.1829, 0.6034], ["O", 0.9972, 0.2072, 0.3925], ["Al", 0.2054, 0.8814, 0.2977], ["Al", 0.1407, 0.3358, 0.742], ["Al", 0.0821, 0.9008, 0.5597], ["O", 0.4356, 0.9861, 0.0325], ["O", 0.2222, 0.7842, 0.0705], ["O", 0.7673, 0.1478, 0.725], ["O", 0.9702, 0.0387, 0.7781], ["O", 0.2782, 0.9781, 0.1985], ["O", 0.7057, 0.9862, 0.4301], ["O", 0.5399, 0.2713, 0.6933], ["Al", 0.8439, 0.6547, 0.8714], ["Al", 0.3017, 0.9579, 0.5736], ["O", 0.1233, 0.4017, 0.8923], ["Al", 0.9143, 0.8321, 0.2437], ["Al", 0.7319, 0.9948, 0.2603], ["O", 0.701, 0.9202, 0.7738], ["O", 0.9695, 0.5603, 0.4445], ["O", 0.0352, 0.625, 0.9782], ["Al", 0.6569, 0.2378, 0.789], ["O", 0.4426, 0.0813, 0.8193], ["O", 0.3926, 0.3517, 0.5096], ["O", 0.1926, 0.9369, 0.4485], ["O", 0.6149, 0.1923, 0.9445], ["O", 0.3482, 0.1124, 0.5997], ["O", 0.2764, 0.5725, 0.536], ["O", 0.8624, 0.799, 0.921], ["O", 0.1957, 0.6681, 0.8035], ["Al", 0.7685, 0.8843, 0.0069], ["Al", 0.5494, 0.9929, 0.4071], ["Al", 0.8784, 0.4113, 0.7294], ["Al", 0.3085, 0.6685, 0.1565], ["O", 0.2367, 0.3592, 0.1147], ["O", 0.1188, 0.1556, 0.1806], ["O", 0.8914, 0.0023, 0.303], ["O", 0.8459, 0.3702, 0.5793], ["O", 0.769, 0.5996, 0.5182], ["O", 0.0731, 0.7388, 0.5625], ["O", 0.1513, 0.5978, 0.1839], ["Al", 0.8416, 0.9188, 0.4747], ["Al", 0.1326, 0.4425, 0.1849], ["O", 0.3165, 0.79, 0.6118], ["O", 0.976, 0.4332, 0.1432], ["Al", 0.359, 0.204, 0.7551], ["Al", 0.6125, 0.5994, 0.5297], ["Al", 0.0911, 0.5482, 0.8394], ["Al", 0.2641, 0.4239, 0.5893], ["Y", 0.1544, 0.6047, 0.39], ["Y", 0.5042, 0.8968, 0.8473], ["O", 0.4525, 0.7529, 0.1692], ["O", 0.5657, 0.4849, 0.928]]}, "structure_after_r2scan": {"lattice_angstrom": [[11.233, -0.04, 0.111], [-0.04, 11.373, -0.04], [0.111, -0.04, 11.125]], "sites_fractional": [["O", 0.4616, 0.6983, 0.8313], ["Al", 0.5044, 0.6417, 0.2726], ["O", 0.6154, 0.8595, 0.0026], ["O", 0.4119, 0.172, 0.1467], ["Al", 0.7468, 0.1719, 0.0491], ["O", 0.3641, 0.2532, 0.9338], ["Al", 0.5165, 0.3893, 0.5934], ["Y", 0.4129, 0.4265, 0.0692], ["O", 0.8914, 0.1944, 0.1497], ["Al", 0.8163, 0.0295, 0.8046], ["O", 0.8838, 0.7954, 0.387], ["O", 0.59, 0.7556, 0.6115], ["O", 0.7947, 0.3975, 0.321], ["Y", 0.1682, 0.2344, 0.9899], ["O", 0.4486, 0.9276, 0.4929], ["O", 0.1725, 0.958, 0.6758], ["O", 0.9778, 0.2913, 0.7517], ["O", 0.3328, 0.5918, 0.0101], ["Al", 0.845, 0.4698, 0.4589], ["Al", 0.8576, 0.3402, 0.1855], ["O", 0.9292, 0.5507, 0.7838], ["O", 0.1236, 0.4759, 0.6892], ["O", 0.7955, 0.0414, 0.9664], ["O", 0.5524, 0.3465, 0.2235], ["O", 0.6726, 0.1279, 0.1873], ["Al", 0.2735, 0.1274, 0.2212], ["Al", 0.9265, 0.5673, 0.0793], ["O", 0.6055, 0.4437, 0.4678], ["Al", 0.3749, 0.205, 0.4756], ["Al", 0.4573, 0.7778, 0.5332], ["O", 0.5419, 0.527, 0.6641], ["Al", 0.0852, 0.7205, 0.108], ["O", 0.7875, 0.8815, 0.1576], ["Al", 0.6381, 0.4392, 0.3109], ["Al", 0.5365, 0.1975, 0.2367], ["O", 0.8372, 0.8098, 0.599], ["O", 0.3162, 0.8571, 0.8826], ["Al", 0.2707, 0.9275, 0.0207], ["O", 0.9612, 0.9964, 0.5326], ["Al", 0.2119, 0.6869, 0.6445], ["O", 0.1479, 0.2964, 0.5612], ["O", 0.6398, 0.5764, 0.2499], ["O", 0.7466, 0.3712, 0.8154], ["Al", 0.4587, 0.1358, 0.9724], ["O", 0.3046, 0.3499, 0.7255], ["Al", 0.5629, 0.5879, 0.8107], ["O", 0.7548, 0.3345, 0.066], ["Al", 0.7163, 0.7892, 0.6959], ["O", 0.5031, 0.1481, 0.3881], ["Al", 0.1204, 0.0342, 0.8065], ["Al", 0.7087, 0.4342, 0.9577], ["O", 0.708, 0.6611, 0.7895], ["O", 0.0705, 0.8494, 0.2196], ["O", 0.387, 0.5468, 0.2324], ["O", 0.2649, 0.1925, 0.3655], ["Al", 0.3154, 0.7017, 0.8992], ["Al", 0.9843, 0.1251, 0.2542], ["O", 0.5044, 0.6698, 0.4308], ["O", 0.268, 0.743, 0.3119], ["O", 0.1859, 0.1773, 0.7895], ["O", 0.1412, 0.4153, 0.3398], ["O", 0.5728, 0.9448, 0.2589], ["Al", 0.5171, 0.8845, 0.1245], ["Al", 0.1345, 0.2781, 0.4072], ["O", 0.8013, 0.5547, 0.9918], ["O", 0.1655, 0.0247, 0.9595], ["O", 0.9331, 0.6931, 0.1652], ["Al", 0.9, 0.6929, 0.5057], ["Y", 0.9371, 0.1857, 0.5985], ["O", 0.9965, 0.2085, 0.3886], ["Al", 0.2051, 0.8799, 0.2977], ["Al", 0.1347, 0.3263, 0.749], ["Al", 0.0813, 0.905, 0.5597], ["O", 0.4332, 0.9818, 0.0288], ["O", 0.2265, 0.7788, 0.0657], ["O", 0.7642, 0.1486, 0.7192], ["O", 0.9686, 0.0384, 0.7747], ["O", 0.2795, 0.9745, 0.1976], ["O", 0.7073, 0.9887, 0.4278], ["O", 0.5354, 0.2742, 0.6952], ["Al", 0.8431, 0.6526, 0.8716], ["Al", 0.3034, 0.963, 0.5733], ["O", 0.118, 0.3963, 0.9009], ["Al", 0.9147, 0.8337, 0.2378], ["Al", 0.7338, 0.9958, 0.2557], ["O", 0.7023, 0.9214, 0.7738], ["O", 0.9689, 0.5664, 0.4408], ["O", 0.0382, 0.6215, 0.9783], ["Al", 0.6551, 0.239, 0.7868], ["O", 0.4443, 0.0807, 0.8176], ["O", 0.3863, 0.3553, 0.5111], ["O", 0.1956, 0.9398, 0.448], ["O", 0.6155, 0.1927, 0.9446], ["O", 0.3481, 0.1151, 0.5998], ["O", 0.2703, 0.5735, 0.5473], ["O", 0.8632, 0.7962, 0.9176], ["O", 0.1987, 0.6588, 0.7994], ["Al", 0.7681, 0.8848, 0.0007], ["Al", 0.552, 0.0003, 0.4062], ["Al", 0.8812, 0.4089, 0.7303], ["Al", 0.3108, 0.6668, 0.158], ["O", 0.2371, 0.3579, 0.1189], ["O", 0.1239, 0.1509, 0.181], ["O", 0.8937, 0.0026, 0.2964], ["O", 0.8535, 0.3723, 0.5775], ["O", 0.7667, 0.5992, 0.5165], ["O", 0.0787, 0.7449, 0.5621], ["O", 0.1531, 0.5971, 0.1856], ["Al", 0.8419, 0.9211, 0.4722], ["Al", 0.132, 0.4438, 0.1863], ["O", 0.3235, 0.7983, 0.6137], ["O", 0.9758, 0.4356, 0.1462], ["Al", 0.3613, 0.2054, 0.7585], ["Al", 0.6099, 0.5993, 0.5322], ["Al", 0.091, 0.5405, 0.8383], ["Al", 0.254, 0.4238, 0.5972], ["Y", 0.1576, 0.6041, 0.3939], ["Y", 0.5017, 0.8968, 0.8439], ["O", 0.456, 0.7514, 0.1698], ["O", 0.5662, 0.4856, 0.9319]]}, "run_times": ["r²SCAN and HSE06 on the channel's crystal in our DFT code (8 atoms): 8 s on 16 vCPUs (Intel Xeon).", "melt and quench of the insulator on the channel with PET-MAD, 10 runs (290 atoms): 771 to 1,997 s each on 16 vCPUs (AMD EPYC, Intel Xeon).", "r²SCAN relaxation of the stack in our DFT code, 10 runs (386 atoms): 148 to 432 s each on 16 vCPUs (AMD EPYC, Intel Xeon).", "melt, quench and vibrations of the glass with PET-MAD, on its energy's gradient, 6 runs (120 atoms): 4,502 to 6,477 s each on 4 vCPUs (AMD EPYC).", "r²SCAN relaxation of the glass in our DFT code, 6 runs (120 atoms): 83 to 500 s each on 16 vCPUs (AMD EPYC, Intel Xeon).", "levels of the glass in our DFT code, once with HSE06 and twice with dielectric-dependent PBE0, 6 runs (120 atoms): 126 to 377 s each on 16 vCPUs (AMD EPYC, Intel Xeon)."]}